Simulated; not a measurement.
{"formula": "NaAg5Cl8", "space_group": "I-4", "property": "band gap", "method": {"name": "HSE06, without phonons or spin–orbit coupling", "program": "dft", "known_error": "In our tests HSE06 closed several narrow gaps, of up to 0.3 eV, and an optical one of 0.75 eV. A zero can also be false where the real crystal has a lower symmetry."}, "notes": ["The calculation keeps the crystal's symmetry, so it could miss a gap that needs orbitals or charges to order, or atoms to pair."], "caution": "The crystal's structure or ground state is in some doubt; see the notes after the results.", "structure": {"cell": {"a": 8.662, "c": 7.938}, "sites": [["Na", "2a", 0, 0, 0], ["Ag", "2c", 0, 0.5, 0.25], ["Ag", "8g", 0.1998, 0.2534, 0.6249], ["Cl", "8g", 0.0364, 0.2112, 0.3414], ["Cl", "8g", 0.0435, 0.2922, 0.9079]], "relaxed_in": "r²SCAN+rVV10", "starting_structure": "a calculated one from the Alexandria database"}, "values": {"band_gap_eV": 0.0}, "ground_state": {"method": "r²SCAN+rVV10", "program": "dft", "energy_above_hull_meV_per_atom": 28, "band_gap_eV": 0.0, "magnetic_order": "none"}, "notes_on_the_results": {"notes": ["The remaining notes are on the crystal's structure and ground state.", "The crystal's relaxation moved far from the starting structure.", "The ground state's Fermi level lies about 0.3 eV below a gap of about 2.6 eV, with 2 holes between them for every 14 atoms.", "By the formula's charges, there are holes on its Ag or its anions, which r²SCAN+rVV10 may spread too far. So the real crystal may have moments or a gap, as most other salts with such holes do in our calculations."]}, "run_times": {"this_property": ["HSE06 single point with band energies (14 atoms, 4×4×4 k-mesh, bands at 5 k-points): 83 s on 16 vCPUs (Intel Xeon).", "HSE06 single point (14 atoms, 4×4×4 k-mesh): 24 s on 16 vCPUs (AMD EPYC).", "Together these used 29 vCPU-minutes."]}}